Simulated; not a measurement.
{"formula": "BaMgAu2Ga", "space_group": "I-4m2", "property": "electric field gradients and quadrupole couplings", "method": {"name": "r²SCAN", "program": "dft", "known_error": "These runs use's own PAW data, which differ from the ground state's."}, "notes": ["The gradients are for atoms at rest. Vzz is the tensor's principal value of largest size. A coupling is the size of eQVzz/h, for the isotope's tabulated quadrupole moment Q (Stone, IAEA, INDC(NDS)-0833, 2021).", "Spin–orbit coupling is left out, which can move the gradients at and beside Au. In our tests it moved some heavy elements' by next to nothing, and Bi's in Bi₂Se₃ by over half."], "caution": "Some of these results are doubtful; see the notes after them.", "values": {"sites": {"Ba": {"Vzz_1e21_V_per_m2": 4.24, "asymmetry": 0.0, "isotope": "137Ba", "quadrupole_coupling_size_MHz": 24.2, "highest_NQR_line_MHz": 12.1}, "Mg": {"Vzz_1e21_V_per_m2": 0.37, "asymmetry": 0.0, "isotope": "25Mg", "quadrupole_coupling_size_MHz": 1.79, "highest_NQR_line_MHz": 0.537}, "Au": {"Vzz_1e21_V_per_m2": 18.6, "asymmetry": 0.16, "Vzz_axis": "at right angles to c", "isotope": "197Au", "quadrupole_coupling_size_MHz": 246, "highest_NQR_line_MHz": 123}, "Ga": {"Vzz_1e21_V_per_m2": -2.04, "asymmetry": 0.0, "isotope": "69Ga", "quadrupole_coupling_size_MHz": 8.43, "highest_NQR_line_MHz": 4.22}}}, "structure": {"cell": {"a": 4.454, "c": 12.108}, "sites": [["Ba", "2a", 0, 0, 0], ["Mg", "2c", 0, 0.5, 0.25], ["Au", "4e", 0, 0, 0.3763], ["Ga", "2d", 0, 0.5, 0.75]], "relaxed_in": "r²SCAN", "starting_structure": "a calculated one from the Alexandria database"}, "ground_state": {"method": "r²SCAN", "program": "dft", "energy_above_hull_meV_per_atom": 47, "magnetic_order": "none"}, "notes_on_the_results": {"notes": ["By Löwdin's projections in the DFT code, Au's d orbitals hold 9.69 electrons, and dxy + dx²−y² − (dxz + dyz)/2 − dz² is −0.02, with z along the axis of Vzz. These counts move charge from anions to cations, so they compare only between sites with like neighbours, and to about 0.03 electron. A positive imbalance makes Vzz more positive, but uneven p orbitals, which aren't counted, often outweigh it.", "The gradient at Au is less sure than the known error says. Those of linear gold(I) were 11 to 38% too small, and those of square-planar gold(III) up to 1.9 mm/s off, most of all where the measured one is near zero.", "At Ba, Mg and Ga, a coarser mesh of k-points may change the gradient by up to a quarter, or by 0.04 × 10²¹ V/m² where it is small."]}, "run_times": {"this_property": ["r²SCAN single point with electric field gradients (5 atoms, 3,888 k-points): 82 s on 4 vCPUs (Intel Xeon).", "r²SCAN single point with electric field gradients on a coarser k-mesh as a check (5 atoms, 1,600 k-points): 33 s on 4 vCPUs (Intel Xeon).", "r²SCAN single point (5 atoms, 800 k-points): 20 s on 4 vCPUs (AMD EPYC).", "Together these used 9.0 vCPU-minutes."]}}